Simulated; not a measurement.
{"what": "The passage of one Sb atom through graphene with a six-atom hole (one ring) whose 6 rim atoms are replaced by N.", "series": ["Metals through graphene with a six-atom hole (one ring) whose 6 rim atoms are replaced by N (the metal changes)", "Sb through openings in graphene (the opening changes)"], "method": "Plane-wave PAW DFT in our DFT code, with a smooth cutoff about 510 eV, Gaussian smearing of 0.05 eV, a dipole correction and a search for lower electronic states at each minimum and top. Structures, and every value that names no other method, are from r²SCAN+rVV10 on a shifted 2×2 k-mesh, at its own lattice constant. The values of HSE06+rVV10, rev-vdW-DF2, RPBE are single points at those structures, and not their own minima or saddles. HSE06's rVV10 has our DFT code's own fitted damping. RPBE has no dispersion. Each value under energies includes the change that r²SCAN+rVV10 gave on a shifted 4×4 k-mesh. The periodic cell is neutral, with one guest, and the sheet free-standing, with no substrate, metal film or field. Energies are static, with no zero-point or thermal terms, and with collinear spin and no spin–orbit coupling.", "search": "The learned potential PET-MAD-S 1.6 proposed the structures: it dropped the atom on up to ten spots of each face (or of one, where they're alike) and put it at 16 random places in the sheet, all within 3.4 Å of the defect's middle. The minima and tops given here were then relaxed in r²SCAN+rVV10, with every atom free and the cell fixed, the tops by a climbing elastic band. The atom was also dropped into the widest channel in r²SCAN+rVV10 itself. The path is the lowest over all those hops, which may be joined through copies by symmetry. Hops that looked far lower than the highest weren't climbed. No path was tried on which the atom stays behind in place of one of the sheet's, so a lower route may exist.", "lab_check": "The barriers are unchecked, as we found no measured one for a metal's passage through a known opening. Against related measurements, mostly on supported sheets or bulk crystals, r²SCAN+rVV10 missed two of our marks. Taking a top under the free atom's energy plus 0.3 eV as passable, it gave 4 of 5 reported outcomes (3 of them inferred with DFT's help), but not the only one that was blocked, Au at bilayer silica. For K on graphene it gave a binding 46% (0.46 eV) stronger, and a height just over 7% lower, than those on graphite, against marks of 25% and 7%. It met our marks on 6 bond lengths in graphene's holes (1.2% off on average; 4 are EXAFS fits of N-doped carbon powders) and on adatoms' sites and magnetism (5 of 6 right, but not Co's site).", "known_errors": "The search can miss a lower path or minimum. A second one, with other random starts and twice the effort, moved 5 of 58 random cases' barriers by over 0.1 eV: one down by 0.4 eV (53%), and four up by 8 to 14%. Another learned potential led DFT to a barrier over 0.1 eV lower in 2 of 27 (by 4 to 5%), and to such a deeper minimum in 1 of 28 (by 7% of its binding). Cells about twice as large moved 10 barriers by 0.05 eV on average (1.5% of their mean, but 45% of the smallest), and their binding energies by up to 7%, though the cases that depend most on the k-mesh weren't among them. In 4 cases VASP, on the same structures, differed by up to 0.02 eV in the barrier (at most 8%) and up to 0.13 eV in the binding energy (29% of that one).", "definitions": "A minimum counts if the guest has pulled none of the sheet's atoms from its place and lies within 4.2 Å of the defect's axis, or else only where no other was found. A landing is the lowest such one that an atom dropped from that side relaxed into, which can lie within the sheet, or at which the proposed paths stopped at over 0.5 Å from the middle on that side, if the way from there has the same top. A barrier is the path's top over that landing, so it leaves out the energy to get away again afterwards. The binding energy is the free atom's and the empty sheet's, less that of the deepest minimum that counts, which needn't lie on the path. A height is over the sheet's middle plane, as that lies about the atom. The solid metal is rhombohedral Sb.", "empty_sheet": {"cell": "C60N6", "unstrained_lattice_constant_A": 2.455, "faces_are_alike": true, "widest_straight_channel_radius_to_the_nuclei_A": 2.84, "buckling_A": 0.01, "cell_moment_muB": {"r²SCAN+rVV10": 0.0, "HSE06+rVV10": 0.0, "rev-vdW-DF2": 0.0, "RPBE": 0.0}, "work_function_of_the_upper_face_eV": 4.77, "about": "This is the lowest form that was found from starts near the plain cut. One whose atoms have hopped to other sites could be lower.", "largest_move_as_the_opening_relaxed_A": 0.07}, "free_atom_moment_muB": {"r²SCAN+rVV10": 3.0, "HSE06+rVV10": 3.0, "rev-vdW-DF2": 3.0, "RPBE": 3.0}, "outcome": "From above the atom relaxes as far as it does from below, so no barrier was found on the way in. What holds it back is the depth of its minimum. In r²SCAN+rVV10 the opening holds the atom 3.6 eV more tightly than the perfect sheet does, so getting away costs more than passing.", "energies": {"barrier_from_above_eV": {"r²SCAN+rVV10": 0.0}, "binding_energy_eV": {"r²SCAN+rVV10": 3.77, "HSE06+rVV10": 3.62, "rev-vdW-DF2": 4.13, "RPBE": 3.14}, "deepest_minimum_over_the_solid_metal_eV": {"r²SCAN+rVV10": -0.98}, "deepest_minimum_over_an_adatom_on_the_perfect_sheet_eV": {"r²SCAN+rVV10": -3.6, "HSE06+rVV10": -3.43, "rev-vdW-DF2": -3.95, "RPBE": -3.22}}, "agreement": {"binding_energy": "The 4 functionals span 0.99 eV (26% of r²SCAN+rVV10's value), and agree on the sign."}, "landing_from_above": {"height_A": 0.0, "nearest_neighbours_A": {"N": [2.22, 2.23]}, "guest_hirshfeld_moment_muB": 0.0, "guest_bader_charge_e": 1.14, "largest_move_of_a_sheet_atom_A": 0.06, "cell_moment_muB": {"r²SCAN+rVV10": 0.0, "HSE06+rVV10": 0.0, "rev-vdW-DF2": 0.0, "RPBE": 0.0}, "work_function_of_the_upper_face_eV": 4.08}, "structures": {"about": "Cartesian positions in Å, from r²SCAN+rVV10, of the guest and of 24 of the sheet's atoms about its way.", "cell": [[14.728, 0.0, 0.0], [-7.364, 12.755, 0.0], [0.0, 0.0, 14.0]], "empty": ["C -1.16 3.50 0.00", "N 0.00 2.84 0.00", "C -1.22 4.94 0.00", "C 2.45 -2.76 0.00", "N 2.46 -1.42 0.00", "N 2.46 1.42 -0.01", "C 3.62 0.74 -0.01", "C 1.16 3.50 -0.01", "C 2.45 2.76 -0.01", "C 3.62 -0.74 -0.01", "C -3.67 -3.53 0.00", "C -4.89 -1.41 0.00", "C -4.89 1.41 0.00", "C -3.62 0.74 0.01", "C -1.22 -4.94 0.01", "C -2.45 -2.76 0.01", "C -1.16 -3.50 0.01", "C -3.62 -0.74 0.01", "N -2.46 -1.42 0.01", "N -2.46 1.42 0.00", "C -3.66 3.53 0.00", "C -2.45 2.76 0.00", "N 0.00 -2.84 0.00", "C 1.16 -3.50 0.00"], "landing_from_above": ["Sb -0.70 -0.01 0.01", "C -1.18 3.49 0.01", "N 0.00 2.81 0.01", "C -1.22 4.93 0.02", "C 2.45 -2.76 0.01", "N 2.46 -1.41 0.00", "N 2.46 1.42 0.00", "C 3.62 0.74 0.00", "C 1.17 3.49 0.00", "C 2.46 2.76 -0.01", "C 3.61 -0.74 0.01", "C -3.65 -3.51 0.00", "C -4.90 -1.41 0.01", "C -4.90 1.41 0.00", "C -3.65 0.71 0.01", "C -1.22 -4.93 -0.03", "C -2.43 -2.77 0.00", "C -1.18 -3.49 -0.01", "C -3.66 -0.72 0.01", "N -2.45 -1.38 0.00", "N -2.44 1.37 0.01", "C -3.65 3.51 0.00", "C -2.43 2.76 0.01", "N -0.01 -2.80 -0.01", "C 1.17 -3.48 -0.01"]}, "run_times": ["relaxation with r²SCAN+rVV10 in our DFT code (2 atoms): 4 s on 8 vCPUs (AMD EPYC).", "starting structures, relaxed by the learned potential PET-MAD-S 1.6 (66 atoms): 56 s on 4 vCPUs (AMD EPYC).", "r²SCAN+rVV10 relaxations in our DFT code, with searches for lower electronic states, 8 runs (66 to 67 atoms): 69 to 341 s each on 16 vCPUs (AMD EPYC, Intel Xeon).", "a search for resting places and paths, by the learned potential PET-MAD-S 1.6 (67 atoms): 81 s on 8 vCPUs (Intel Xeon).", "single points in our DFT code, with searches for lower electronic states, by r²SCAN+rVV10, rev-vdW-DF2, RPBE, 3 runs (1 to 67 atoms): 46 to 463 s each on 16 vCPUs (AMD EPYC, Intel Xeon).", "HSE06+rVV10 single point in our DFT code, started from r²SCAN+rVV10's, with searches for lower electronic states, 2 runs (66 to 67 atoms): 27 to 32 s each on one H200.", "HSE06+rVV10 single point in our DFT code, started from r²SCAN+rVV10's, with searches for lower electronic states (1 atoms): 23 s on one H100.", "r²SCAN+rVV10 relaxation of the solid metal in our DFT code (2 atoms): 12 s on 8 vCPUs (AMD EPYC)."]}